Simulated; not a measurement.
{"formula": "CoPd6Cu", "space_group": "P4/mmm", "property": "magnetic ground state among collinear orders", "method": {"name": "r²SCAN", "program": "dft", "known_error": "On metals of V to Ni other than oxides and halides in our tests, it told rightly whether a magnet has a net moment or is an antiferromagnet in 82 of 96, made strong magnets' net moments 14% too large on average, and gave moments to 13 of 22 that have no magnetic order. Its competing phases and elements may have used any of our builds. Put on one zero, their energies agreed within 0.13 meV per atom in nine of ten, but about one magnetic run in fifty ended in another state."}, "notes": ["The moments are spins alone, and a site's is that within a sphere whose radius is about 0.4 of its atom's shortest bond.", "A label such as Pd1 counts that element's sites, in the structure's order.", "Moments that are too large can reverse the polarisation's sign, as they do in iron.", "r²SCAN puts the magnetic metals Cr, Fe and Co too low in energy beside many of their compounds, so one that has been made can seem unstable, most of all where that element is among its competing phases.", "In our tests r²SCAN made most magnetic metals' net moments too large, a few by over half. A weak moment can be several times too large, and even a large one may not be real."], "caution": "Some of these results are doubtful; see the notes after them.", "structure": {"cell": {"a": 3.831, "c": 7.741}, "sites": [["Co", "1a", 0, 0, 0], ["Pd", "1c", 0.5, 0.5, 0], ["Pd", "1d", 0.5, 0.5, 0.5], ["Pd", "4i", 0, 0.5, 0.2487], ["Cu", "1b", 0, 0, 0.5]], "relaxed_in": "r²SCAN", "starting_structure": "a calculated one from the Alexandria database"}, "values": {"magnetic_order": "ferromagnetic", "kind_of_order_is_decided_in_this_method": false, "net_moment_μB_per_formula_unit": 3.79, "magnetisation_T": 0.39, "site_moments_μB": {"Co": 2.34, "Pd1": 0.31, "Pd2": 0.25, "Pd3": 0.27}, "spin_polarisation_at_fermi_level_percent": -46, "list_of_orders": [{"order": "spins opposed in none of the Co–Co pairs at 3.83 Å and half at 7.74 Å", "energy_meV_per_magnetic_atom": -6.2}, {"order": "spins opposed in none of the Co–Co pairs at 3.83 Å and all at 7.74 Å", "energy_meV_per_magnetic_atom": -5.1}, {"order": "parallel spins", "energy_meV_per_magnetic_atom": 0}, {"order": "spins opposed in 1/4 of the Co–Co pairs at 3.83 Å and none at 7.74 Å", "energy_meV_per_magnetic_atom": 4.5}, {"order": "spins opposed in all of the Co–Co pairs at 3.83 Å and none at 7.74 Å", "energy_meV_per_magnetic_atom": 66}]}, "ground_state": {"method": "r²SCAN", "program": "dft", "energy_above_hull_meV_per_atom": 24}, "notes_on_the_results": {"notes": ["By their coarse meshes of k-points, the list's energies can be several meV off.", "The polarisation is averaged over about 0.1 eV, and is negative since it favours the minority spin.", "The magnetic order is undecided, since the lowest states are too close to rank with confidence. One of them has opposed spins and no net moment, and the values are for another.", "This is the lowest state found from ten collinear starts. The list's distances and energies, per Co, are from rougher runs with fewer k-points, on the structure relaxed from parallel spins. With the full k-points, and relaxed only where that promised a gain, the best other state (spins opposed in none of the pairs at 3.83 Å and all at 7.74 Å) lies 0.5 meV per Co higher. The list leaves out further states, from +7.0 up."]}}